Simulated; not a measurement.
{"formula": "Sc5Cu2", "space_group": "C2/c", "property": "electric field gradients and quadrupole couplings", "method": {"name": "r²SCAN", "program": "dft", "known_error": "In our tests on 74 crystals, 83 quadrupole couplings of various elements lay typically 10% from the measured ones, and within 25% four times in five, though small ones can be far off."}, "notes": ["The gradients are for atoms at rest. Vzz is the tensor's principal value of largest size. A coupling is the size of eQVzz/h, for the isotope's tabulated quadrupole moment Q (Stone, IAEA, INDC(NDS)-0833, 2021). A site's number counts its element's sites in the structure's order."], "caution": "Some of these results are doubtful; see the notes after them.", "values": {"sites": {"Sc1": {"Vzz_1e21_V_per_m2": -0.91, "asymmetry": 0.09, "isotope": "45Sc", "quadrupole_coupling_size_MHz": 4.83, "highest_NQR_line_MHz": 1.03}, "Sc2": {"Vzz_1e21_V_per_m2": -1.1, "asymmetry": 0.5, "isotope": "45Sc", "quadrupole_coupling_size_MHz": 5.85, "highest_NQR_line_MHz": 1.22}, "Sc3": {"Vzz_1e21_V_per_m2": -2.4, "asymmetry": 0.39, "isotope": "45Sc", "quadrupole_coupling_size_MHz": 12.8, "highest_NQR_line_MHz": 2.69}, "Cu": {"Vzz_1e21_V_per_m2": -1.97, "asymmetry": 0.33, "Vzz_axis": "at 88° to its shortest bond (to Sc)", "isotope": "63Cu", "quadrupole_coupling_size_MHz": 10.5, "highest_NQR_line_MHz": 5.34}}}, "structure": {"cell": {"a": 15.011, "b": 6.188, "c": 6.237, "beta": 94.01}, "sites": [["Sc", "4e", 0, 0.0371, 0.25], ["Sc", "8f", 0.094, 0.3723, 0.9581], ["Sc", "8f", 0.2226, 0.0447, 0.2883], ["Cu", "8f", 0.1106, 0.2243, 0.5384]], "relaxed_in": "r²SCAN", "starting_structure": "a calculated one from the Alexandria database"}, "ground_state": {"method": "r²SCAN", "program": "dft", "energy_above_hull_meV_per_atom": 42, "magnetic_order": "none"}, "notes_on_the_results": {"notes": ["By Löwdin's projections, Cu's d orbitals hold 9.64 electrons, and dxy + dx²−y² − (dxz + dyz)/2 − dz² is 0.00, with z along the axis of Vzz. These counts move charge from anions to cations, so they compare only between sites with like neighbours, and to about 0.03 electron. A positive imbalance makes Vzz more positive, but uneven p orbitals, which aren't counted, often outweigh it.", "At Sc1, Sc2 and Sc3, a coarser mesh of k-points may change the gradient by up to a quarter, or by 0.04 × 10²¹ V/m² where it is small."]}, "run_times": {"this_property": ["r²SCAN single point with electric field gradients, 2 runs (14 atoms): 9 s (320 k-points) and 33 s (720 k-points) on 16 vCPUs (AMD EPYC).", "r²SCAN single point (14 atoms, 320 k-points): 24 s on 16 vCPUs (AMD EPYC).", "Together these used 18 vCPU-minutes."]}}